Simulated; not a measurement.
{"formula": "Sc3AgGa", "space_group": "Cmcm", "property": "orbital make-up of the electronic states", "method": {"name": "r²SCAN, with Löwdin's projections of the states", "program": "our DFT code", "known_error": "In our tests on 61 crystals, our DFT code and VASP agreed within 0.05 eV on a centre and 1 point on a share nine times in ten, but another choice of orbitals often changes a share by 10 to 60% of itself, and typically moves a centre by 0.1 eV, or by 0.3 for an early metal's d and 0.7 for a metal's p."}, "notes": ["Our DFT code projects the states on free atoms' orbitals, made orthogonal by Löwdin's method, and our own script averages over energy, so counts and shares are approximate.", "A shell's centre is the mean energy of the middle 80% of its filled states, over all its element's atoms, and its marks are the means around their 10% and 90% points. Its count includes its share of the bonds, so a formally empty shell has one too.", "Energies are from the Fermi level, and states are counted down to −12 eV, or −17 for Sc 3d, Ga 4s and Ga 4p. A shell may have gaps between its marks, so its centre is a mean and needn't be a level. Weight in a distant band can pull a mark far out, and the centre too.", "Densities of states are of both spins, and are converged to about 5%, except beside narrow peaks and in dips. Those at the Fermi level are averaged over about 0.1 eV, so beside a steep edge they take in its tail.", "The rest of the states lies in shells that aren't named, such as most elements' outer s, or in no orbital, as between the atoms. Most metals' empty p shells aren't projected on, so their neighbours' counts and shares take in part of that weight.", "The d shell of Sc is wide enough to take in part of the neighbours' states, so its weight in the filled states and at the Fermi level can be too high.", "The remaining notes are on the crystal's structure and ground state.", "r²SCAN can give a metal moments that are too large, or that the real one lacks, and can choose the wrong order."], "caution": "The crystal's structure or ground state is in some doubt; see the notes after the results.", "structure": {"cell": {"a": 4.803, "b": 17.84, "c": 4.804}, "sites": [["Sc", "4c", 0, 0.0601, 0.25], ["Sc", "4c", 0, 0.2495, 0.25], ["Sc", "4c", 0, 0.4383, 0.25], ["Ag", "4c", 0, 0.6524, 0.25], ["Ga", "4c", 0, 0.8457, 0.25]], "relaxed_in": "r²SCAN", "starting_structure": "a calculated one from the Alexandria database"}, "values": {"filled_shells": {"Sc 3d": {"electrons_per_atom": 1.8, "centre_eV": -1.4, "lower_mark_eV": -4.6, "upper_mark_eV": -0.2}, "Ag 4d": {"electrons_per_atom": 9.7, "centre_eV": -5.33, "lower_mark_eV": -5.5, "upper_mark_eV": -4.8}, "Ga 4s": {"electrons_per_atom": 1.3, "centre_eV": -6.39, "lower_mark_eV": -7.5, "upper_mark_eV": -3.2}, "Ga 4p": {"electrons_per_atom": 2.9, "centre_eV": -2.04, "lower_mark_eV": -4.6, "upper_mark_eV": -0.5}}, "states_at_the_fermi_level_per_eV_per_atom": 0.64, "mean_states_per_eV_per_atom_in_ranges_from_the_fermi_level": {"−1.5 to 0 eV": 0.76, "−0.3 to 0 eV": 0.66, "0 to 0.3 eV": 0.61, "0 to 1.5 eV": 1.0}, "shares_at_the_fermi_level_percent": {"Sc 3d": 75, "Ga 4p": 9, "Ag 4d": 3, "the rest": 12}, "states_at_the_fermi_level_per_eV_per_atom_of_its_element": {"Sc 3d": 0.8, "Ag 4d": 0.099, "Ga 4s": 0.012, "Ga 4p": 0.3}}, "ground_state": {"method": "r²SCAN", "program": "our DFT code", "energy_above_hull_meV_per_atom": 48, "magnetic_order": "ferromagnetic", "kind_of_order_is_decided_in_this_method": false}, "notes_on_the_results": {"notes": ["Within 1.5 eV of the Fermi level the density of states, per eV and atom and averaged over about 0.1 eV, is highest (1.38) at the upper end of that range. Within 1.5 eV of the Fermi level it is lowest (0.53) at +0.10 eV.", "The remaining notes are on the crystal's structure and ground state.", "The magnetic order is undecided, since the lowest states are too close to rank with confidence."]}, "run_times": {"this_property": ["Our DFT code, r²SCAN single point with density of states (10 atoms, 8×8×8 k-mesh, 14×14×14 k-mesh for the density of states, spin-polarised): 1.8 min on 16 vCPUs (AMD EPYC)."]}}